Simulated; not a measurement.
{"formula": "Cs2RbP2", "space_group": "C2/c", "property": "relaxed structure and formation energy", "method": {"name": "r²SCAN+rVV10", "program": "dft", "known_error": "On compounds with a large volume per atom in our tests, it missed measured formation enthalpies by 0.06 eV per atom and volumes by 1.7% on average. Its competing phases and elements may have used any of our builds. Put on one zero, their energies agreed within 0.13 meV per atom in nine of ten, but about one magnetic run in fifty ended in another state."}, "notes": ["A learned potential took the relaxation's first steps, and DFT finished it. No distortion of lower symmetry was looked for, except any that an order of spins or orbitals brings, so the crystal may be unstable against one.", "The hull is built from a list of measured and predicted phases of these elements, in the same method. Most of those were relaxed by a learned potential and then loosely by DFT, which in a few left the potential's cell as it was.", "The formation energy is relative to bcc Cs, bcc Rb and black P (measured enthalpies usually start from red P or else from white P, which lies higher).", "Our list of phases has no other structure of this formula, so none was compared."], "caution": "Some of these results are doubtful; see the notes after them.", "structure": {"cell": {"a": 11.853, "b": 6.54, "c": 9.918, "beta": 105.46}, "sites": [["Cs", "8f", 0.152, 0.1832, 0.1433], ["Rb", "4e", 0, 0.6531, 0.25], ["P", "8f", 0.1656, 0.3136, 0.4967]], "relaxed_in": "r²SCAN+rVV10", "before_relaxation": {"source": "a calculated one from the Alexandria database", "space_group": "C2/c", "cell": {"a": 12.188, "b": 7.345, "c": 9.404, "beta": 101.3}, "sites": [["Cs", "8f", 0.1497, 0.1382, 0.141], ["Rb", "4e", 0, 0.5768, 0.25], ["P", "8f", 0.1732, 0.3188, 0.5089]]}}, "values": {"formation_energy_eV_per_atom": -0.459, "energy_above_hull_meV_per_atom": 49, "cohesive_energy_eV_per_atom": 2.36, "band_gap_eV": 0.0, "states_at_fermi_level_per_eV_per_atom": 0.16, "unenhanced_sommerfeld_coefficient_mJ_per_K2_per_mol_of_atoms": 0.38, "density_g_per_cm3": 3.7, "volume_Å3_per_atom": 37.05, "magnetic_order": "ferromagnetic", "kind_of_order_is_decided_in_this_method": false, "net_moment_μB_per_formula_unit": 1.0, "dimensions_of_bonding": 3, "is_polar": false, "nearest_neighbours_Å": {"P–P": 2.15, "Rb–P": 3.49, "Cs–P": 3.57}, "neighbours": {"Cs": "6 P at 3.57 to 3.75 Å", "Rb": "4 P (2 at 3.49 and 2 at 3.58 Å) [RbP₄, with angles of 82, 101, 103 and 173°]", "P": "1 P at 2.15 Å, 2 Rb at 3.49 and 3.58 Å and 6 Cs at 3.57 to 3.75 Å"}, "shortest_distances_of_other_pairs_Å": {"Cs–Rb": 3.85}, "lowest_mixture_of_other_formulas": [{"formula": "Cs5P4", "space_group": "C2/m", "share_of_atoms": 0.707, "formation_energy_eV_per_atom": -0.573, "structure_is_from": "Alexandria"}, {"formula": "Rb3P", "space_group": "P6_3/mmc", "share_of_atoms": 0.229, "formation_energy_eV_per_atom": -0.301, "structure_is_by_analogy": true}, {"formula": "CsRb4P4", "space_group": "C2/m", "share_of_atoms": 0.064, "formation_energy_eV_per_atom": -0.539, "structure_is_from": "OQMD"}], "energy_above_that_mixture_meV_per_atom": 49}, "notes_on_the_results": {"notes": ["The states at the Fermi level are averaged over about 0.1 eV. Its bands overlap so little that this average may be what gives it most of them, so they and the Sommerfeld coefficient are only rough.", "The crystal's relaxation moved far from the starting structure.", "The magnetic order is undecided, since a rougher run with opposed spins, which are slight within the atomic spheres, ended near or below parallel spins and wasn't followed up. DFT often gives a metal weak moments that the real one lacks, so this one's may not be real.", "Any gap is under 0.05 eV, as the valence and conduction bands touch or nearly do. They are at most 0.01 eV apart.", "Its bands, in r²SCAN+rVV10, touch or overlap only slightly, and that functional can close a real gap."]}, "run_times": {"relaxation_and_ground_state": ["The learned potential PET-MAD, first guess at the structure, which DFT may not use (10 atoms): 10 s on 4 vCPUs (Intel Xeon).", "r²SCAN+rVV10 single point, 2 runs (10 atoms): 18 s (24 k-points, spin-polarised) and 19 s (98 k-points, light settings) on 4 vCPUs (Intel Xeon).", "r²SCAN+rVV10 single point, 8 runs (spin-polarised, light settings): from 7 s to 23 s (both of those: 10 atoms, 98 k-points) on 16 vCPUs, summing to 2.2 min.", "r²SCAN+rVV10 relaxation, 6 runs (10 atoms): from 6 s (240 k-points, 2 steps) to 31 s (240 k-points, spin-polarised, 2 steps) on 16 vCPUs, summing to 1.9 min.", "r²SCAN+rVV10 single point with band energies, 4 runs (10 atoms, 240 k-points, spin-polarised): from 22 s (bands at 15 k-points) to 58 s (bands at 181 k-points) on 16 vCPUs (Intel Xeon), summing to 2.4 min.", "Together these used 1.8 vCPU-hours."]}}